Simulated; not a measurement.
{"material": "amorphous Ge₀.₇Er₀.₃O₁.₈₅ on GaN", "family": "amorphous insulators on GaN and silicon carbide", "design": {"channel": "GaN", "host": "Ge", "guest": "Er", "share": 0.3, "nitrogen": 0}, "what": "one periodic stack of amorphous Ge₀.₇Er₀.₃O₁.₈₅ and GaN(0001), with two interfaces", "formula": "Er12Ga120Ge28H18N120O83", "method": "Quenched from the melt with the learned potential PET-MAD, and partly relaxed in r²SCAN (our DFT code) with the channel's inner planes held. The barriers use this stack's line-up, HSE06 edges for the channel, and dielectric-dependent PBE0 edges for the vibrating glass. The channel is two mirrored halves, whose backs are capped with hydrogen and face each other across a gap.", "check_against_measurements": {"summary": "Barriers for holes were compared with 18 photoemission values from three groups, mostly of simple oxides on GaN. A change of insulator within one group's values was 0.63 eV off, against 1.03 eV for predicting no change, but among the metal oxides alone it was hardly better than predicting no change. Barriers for electrons failed the same check (1.6 eV off, no better than no change), and oxynitrides, the interface's own dipole and the other properties are unchecked.", "properties": {"barrier for holes": {"bar": "missed, with an error in a change of 0.63 eV, where 0.5 was allowed and predicting no change gives 1.03", "least_change_taken_as_resolved": "0.65 eV"}}, "failed": {"barrier for electrons": "an error in a change of 1.63 eV, against a bar of 0.50 and 1.60 for predicting no change"}}, "known_limit": "Against 12 measured cases on GaN and SiC, ten of this method's conduction edges were within about 0.8 eV, as often high as low. MgO's was about 3 eV too low, and that of an oxide of Al and Ti 1.5 eV too high. So a change in the barrier for electrons between insulators was no better than predicting none. Where our DFT code holds a lanthanide's 4f shell in the core, it uses pslibrary's PAW files with an added f projector. That projector was set by agreement with VASP, so a repeat in VASP isn't wholly independent.", "caveats": ["The learned potential treated Er as Y. DFT has Er with its 4f shell in the core, so the edges leave out any 4f levels.", "By our own rule, a cell is partly crystallised if its cations' strongest Bragg peak is over half a perfect crystal's. Glassy ones have 0.15 to 0.4 of it, and some lie between.", "The hybrid's gaps of these glasses can miss those of real films by about 2 eV either way. Silica's is 9.9 eV against a measured 8.9 (Afanas'ev and Stesmans, 2000), and MgO's barriers on GaN are 2.3 eV for holes and 0.1 for electrons, against a measured 1.2 and 2.8 (Supardan and colleagues, 2019)."], "quench_ps": 13.8, "partly_crystallised": false, "strongest_bragg_peak_of_the_cations": 0.23, "barriers_ev": {"electrons": 1.076, "holes": 1.649}, "r2scan_gap_at_one_k_point_ev": 2.342, "largest_force_left_ev_angstrom": 0.065, "structure_from_learned_potential": {"lattice_angstrom": [[9.567, 5.524, 0.0], [-9.567, 5.524, 0.0], [0.0, 0.0, 47.158]], "sites_fractional": [["Ga", 0.0017, 0.5025, 0.592], ["Ga", 0.166, 0.8311, 0.5959], ["Ga", 0.0013, 0.9992, 0.5933], ["Ga", 0.1677, 0.3377, 0.5967], ["Ga", 0.3374, 0.6747, 0.5958], ["Ga", 0.3342, 0.1675, 0.5884], ["Ga", 0.5003, 0.5041, 0.5969], ["Ga", 0.6684, 0.8352, 0.5923], ["Ga", 0.5078, 0.0014, 0.5937], ["Ga", 0.6782, 0.3394, 0.5964], ["Ga", 0.8278, 0.6673, 0.5958], ["Ga", 0.8372, 0.1666, 0.5949], ["N", 0.171, 0.6701, 0.5807], ["N", 0.3367, 0.001, 0.5818], ["N", 0.1706, 0.1727, 0.5805], ["N", 0.3331, 0.5029, 0.5829], ["N", 0.5015, 0.8343, 0.5797], ["N", 0.5053, 0.3364, 0.5838], ["N", 0.6629, 0.6654, 0.5802], ["N", 0.8351, 0.0004, 0.58], ["N", 0.6724, 0.1725, 0.5813], ["N", 0.8339, 0.5046, 0.5807], ["N", 0.9996, 0.8307, 0.5818], ["N", 0.0031, 0.3346, 0.5808], ["Ga", 0.168, 0.6674, 0.5398], ["Ga", 0.3336, 0.9982, 0.5395], ["Ga", 0.1657, 0.168, 0.5391], ["Ga", 0.333, 0.5005, 0.541], ["Ga", 0.4998, 0.8326, 0.5392], ["Ga", 0.503, 0.3361, 0.5401], ["Ga", 0.6664, 0.6664, 0.5397], ["Ga", 0.8332, 0.0002, 0.5394], ["Ga", 0.6681, 0.168, 0.5401], ["Ga", 0.8331, 0.5009, 0.5398], ["Ga", 0.9995, 0.832, 0.5403], ["Ga", 0.0005, 0.3331, 0.5399], ["N", 0.0, 0.5, 0.5263], ["N", 0.1667, 0.8333, 0.5263], ["N", 0.0, 0.0, 0.5263], ["N", 0.1667, 0.3333, 0.5263], ["N", 0.3333, 0.6667, 0.5263], ["N", 0.3333, 0.1667, 0.5263], ["N", 0.5, 0.5, 0.5263], ["N", 0.6667, 0.8333, 0.5263], ["N", 0.5, 0.0, 0.5263], ["N", 0.6667, 0.3333, 0.5263], ["N", 0.8333, 0.6667, 0.5263], ["N", 0.8333, 0.1667, 0.5263], ["Ga", 0.0, 0.5, 0.4848], ["Ga", 0.1667, 0.8333, 0.4848], ["Ga", 0.0, 0.0, 0.4848], ["Ga", 0.1667, 0.3333, 0.4848], ["Ga", 0.3333, 0.6667, 0.4848], ["Ga", 0.3333, 0.1667, 0.4848], ["Ga", 0.5, 0.5, 0.4848], ["Ga", 0.6667, 0.8333, 0.4848], ["Ga", 0.5, 0.0, 0.4848], ["Ga", 0.6667, 0.3333, 0.4848], ["Ga", 0.8333, 0.6667, 0.4848], ["Ga", 0.8333, 0.1667, 0.4848], ["N", 0.1667, 0.6667, 0.4712], ["N", 0.3333, 1.0, 0.4712], ["N", 0.1667, 0.1667, 0.4712], ["N", 0.3333, 0.5, 0.4712], ["N", 0.5, 0.8333, 0.4712], ["N", 0.5, 0.3333, 0.4712], ["N", 0.6667, 0.6667, 0.4712], ["N", 0.8333, 1.0, 0.4712], ["N", 0.6667, 0.1667, 0.4712], ["N", 0.8333, 0.5, 0.4712], ["N", 0.0, 0.8333, 0.4712], ["N", 1.0, 0.3333, 0.4712], ["Ga", 0.1667, 0.6667, 0.4298], ["Ga", 0.3333, 1.0, 0.4298], ["Ga", 0.1667, 0.1667, 0.4298], ["Ga", 0.3333, 0.5, 0.4298], ["Ga", 0.5, 0.8333, 0.4298], ["Ga", 0.5, 0.3333, 0.4298], ["Ga", 0.6667, 0.6667, 0.4298], ["Ga", 0.8333, 1.0, 0.4298], ["Ga", 0.6667, 0.1667, 0.4298], ["Ga", 0.8333, 0.5, 0.4298], ["Ga", 0.0, 0.8333, 0.4298], ["Ga", 1.0, 0.3333, 0.4298], ["N", 0.0, 0.5, 0.4162], ["N", 0.1667, 0.8333, 0.4162], ["N", 0.0, 0.0, 0.4162], ["N", 0.1667, 0.3333, 0.4162], ["N", 0.3333, 0.6667, 0.4162], ["N", 0.3333, 0.1667, 0.4162], ["N", 0.5, 0.5, 0.4162], ["N", 0.6667, 0.8333, 0.4162], ["N", 0.5, 0.0, 0.4162], ["N", 0.6667, 0.3333, 0.4162], ["N", 0.8333, 0.6667, 0.4162], ["N", 0.8333, 0.1667, 0.4162], ["Ga", 0.0, 0.5, 0.3747], ["Ga", 0.1667, 0.8333, 0.3747], ["Ga", 0.0, 0.0, 0.3747], ["Ga", 0.1667, 0.3333, 0.3747], ["Ga", 0.3333, 0.6667, 0.3747], ["Ga", 0.3333, 0.1667, 0.3747], ["Ga", 0.5, 0.5, 0.3747], ["Ga", 0.6667, 0.8333, 0.3747], ["Ga", 0.5, 0.0, 0.3747], ["Ga", 0.6667, 0.3333, 0.3747], ["Ga", 0.8333, 0.6667, 0.3747], ["Ga", 0.8333, 0.1667, 0.3747], ["N", 0.1667, 0.6667, 0.3611], ["N", 0.3333, 1.0, 0.3611], ["N", 0.1667, 0.1667, 0.3611], ["N", 0.3333, 0.5, 0.3611], ["N", 0.5, 0.8333, 0.3611], ["N", 0.5, 0.3333, 0.3611], ["N", 0.6667, 0.6667, 0.3611], ["N", 0.8333, 1.0, 0.3611], ["N", 0.6667, 0.1667, 0.3611], ["N", 0.8333, 0.5, 0.3611], ["N", 0.0, 0.8333, 0.3611], ["N", 1.0, 0.3333, 0.3611], ["H", 0.3333, 1.0, 0.3395], ["H", 0.1667, 0.1667, 0.3395], ["H", 0.3333, 0.5, 0.3395], ["H", 0.5, 0.8333, 0.3395], ["H", 0.6667, 0.6667, 0.3395], ["H", 0.6667, 0.1667, 0.3395], ["H", 0.8333, 0.5, 0.3395], ["H", 0.0, 0.8333, 0.3395], ["H", 1.0, 0.3333, 0.3395], ["Ga", 0.004, 0.4965, 0.9968], ["Ga", 0.1665, 0.8327, 0.0013], ["Ga", 0.0005, 0.9996, 0.0015], ["Ga", 0.1615, 0.3282, 0.9982], ["Ga", 0.3368, 0.662, 0.0003], ["Ga", 0.3342, 0.1644, 0.0006], ["Ga", 0.5015, 0.4953, 0.0015], ["Ga", 0.6662, 0.8299, 0.9988], ["Ga", 0.5008, 0.9993, 0.001], ["Ga", 0.6666, 0.3373, 0.0006], ["Ga", 0.8379, 0.668, 1.0], ["Ga", 0.8305, 0.1682, 0.002], ["N", 0.1689, 0.6648, 0.0123], ["N", 0.3337, 0.9974, 0.0143], ["N", 0.168, 0.1664, 0.0136], ["N", 0.3312, 0.4934, 0.0131], ["N", 0.501, 0.8313, 0.0134], ["N", 0.4989, 0.3297, 0.0147], ["N", 0.6687, 0.6654, 0.0135], ["N", 0.8303, 0.9991, 0.0128], ["N", 0.6649, 0.1684, 0.0145], ["N", 0.8384, 0.4992, 0.0128], ["N", 0.0013, 0.8321, 0.0149], ["N", 0.9992, 0.3318, 0.014], ["Ga", 0.1664, 0.6657, 0.0543], ["Ga", 0.3334, 0.9998, 0.0553], ["Ga", 0.1672, 0.1674, 0.0548], ["Ga", 0.3324, 0.4984, 0.0547], ["Ga", 0.5003, 0.833, 0.0548], ["Ga", 0.4999, 0.3325, 0.0555], ["Ga", 0.6675, 0.6669, 0.0548], ["Ga", 0.8326, 0.9996, 0.0548], ["Ga", 0.6664, 0.1673, 0.0554], ["Ga", 0.8349, 0.4998, 0.0543], ["Ga", 0.0, 0.8327, 0.0555], ["Ga", 0.0006, 0.3341, 0.0548], ["N", 0.0, 0.5, 0.0686], ["N", 0.1667, 0.8333, 0.0686], ["N", 0.0, 0.0, 0.0686], ["N", 0.1667, 0.3333, 0.0686], ["N", 0.3333, 0.6667, 0.0686], ["N", 0.3333, 0.1667, 0.0686], ["N", 0.5, 0.5, 0.0686], ["N", 0.6667, 0.8333, 0.0686], ["N", 0.5, 0.0, 0.0686], ["N", 0.6667, 0.3333, 0.0686], ["N", 0.8333, 0.6667, 0.0686], ["N", 0.8333, 0.1667, 0.0686], ["Ga", 0.0, 0.5, 0.1101], ["Ga", 0.1667, 0.8333, 0.1101], ["Ga", 0.0, 0.0, 0.1101], ["Ga", 0.1667, 0.3333, 0.1101], ["Ga", 0.3333, 0.6667, 0.1101], ["Ga", 0.3333, 0.1667, 0.1101], ["Ga", 0.5, 0.5, 0.1101], ["Ga", 0.6667, 0.8333, 0.1101], ["Ga", 0.5, 0.0, 0.1101], ["Ga", 0.6667, 0.3333, 0.1101], ["Ga", 0.8333, 0.6667, 0.1101], ["Ga", 0.8333, 0.1667, 0.1101], ["N", 0.1667, 0.6667, 0.1237], ["N", 0.3333, 1.0, 0.1237], ["N", 0.1667, 0.1667, 0.1237], ["N", 0.3333, 0.5, 0.1237], ["N", 0.5, 0.8333, 0.1237], ["N", 0.5, 0.3333, 0.1237], ["N", 0.6667, 0.6667, 0.1237], ["N", 0.8333, 1.0, 0.1237], ["N", 0.6667, 0.1667, 0.1237], ["N", 0.8333, 0.5, 0.1237], ["N", 0.0, 0.8333, 0.1237], ["N", 1.0, 0.3333, 0.1237], ["Ga", 0.1667, 0.6667, 0.1652], ["Ga", 0.3333, 1.0, 0.1652], ["Ga", 0.1667, 0.1667, 0.1652], ["Ga", 0.3333, 0.5, 0.1652], ["Ga", 0.5, 0.8333, 0.1652], ["Ga", 0.5, 0.3333, 0.1652], ["Ga", 0.6667, 0.6667, 0.1652], ["Ga", 0.8333, 1.0, 0.1652], ["Ga", 0.6667, 0.1667, 0.1652], ["Ga", 0.8333, 0.5, 0.1652], ["Ga", 0.0, 0.8333, 0.1652], ["Ga", 1.0, 0.3333, 0.1652], ["N", 0.0, 0.5, 0.1788], ["N", 0.1667, 0.8333, 0.1788], ["N", 0.0, 0.0, 0.1788], ["N", 0.1667, 0.3333, 0.1788], ["N", 0.3333, 0.6667, 0.1788], ["N", 0.3333, 0.1667, 0.1788], ["N", 0.5, 0.5, 0.1788], ["N", 0.6667, 0.8333, 0.1788], ["N", 0.5, 0.0, 0.1788], ["N", 0.6667, 0.3333, 0.1788], ["N", 0.8333, 0.6667, 0.1788], ["N", 0.8333, 0.1667, 0.1788], ["Ga", 0.0, 0.5, 0.2203], ["Ga", 0.1667, 0.8333, 0.2203], ["Ga", 0.0, 0.0, 0.2203], ["Ga", 0.1667, 0.3333, 0.2203], ["Ga", 0.3333, 0.6667, 0.2203], ["Ga", 0.3333, 0.1667, 0.2203], ["Ga", 0.5, 0.5, 0.2203], ["Ga", 0.6667, 0.8333, 0.2203], ["Ga", 0.5, 0.0, 0.2203], ["Ga", 0.6667, 0.3333, 0.2203], ["Ga", 0.8333, 0.6667, 0.2203], ["Ga", 0.8333, 0.1667, 0.2203], ["N", 0.1667, 0.6667, 0.2339], ["N", 0.3333, 1.0, 0.2339], ["N", 0.1667, 0.1667, 0.2339], ["N", 0.3333, 0.5, 0.2339], ["N", 0.5, 0.8333, 0.2339], ["N", 0.5, 0.3333, 0.2339], ["N", 0.6667, 0.6667, 0.2339], ["N", 0.8333, 1.0, 0.2339], ["N", 0.6667, 0.1667, 0.2339], ["N", 0.8333, 0.5, 0.2339], ["N", 0.0, 0.8333, 0.2339], ["N", 1.0, 0.3333, 0.2339], ["H", 0.3333, 1.0, 0.2555], ["H", 0.1667, 0.1667, 0.2555], ["H", 0.3333, 0.5, 0.2555], ["H", 0.5, 0.8333, 0.2555], ["H", 0.6667, 0.6667, 0.2555], ["H", 0.6667, 0.1667, 0.2555], ["H", 0.8333, 0.5, 0.2555], ["H", 0.0, 0.8333, 0.2555], ["H", 1.0, 0.3333, 0.2555], ["O", 0.0273, 0.0233, 0.6306], ["Ge", 0.2417, 0.7806, 0.6599], ["O", 0.3237, 0.9632, 0.9128], ["O", 0.9203, 0.3483, 0.9124], ["O", 0.8719, 0.9671, 0.8428], ["O", 0.482, 0.1409, 0.8609], ["O", 0.1424, 0.0417, 0.9188], ["O", 0.0098, 0.5227, 0.6301], ["O", 0.6077, 0.8757, 0.7344], ["O", 0.4123, 0.8955, 0.6743], ["O", 0.4245, 0.1437, 0.6887], ["O", 0.7467, 0.7128, 0.6843], ["O", 0.1705, 0.2285, 0.8129], ["Ge", 0.2476, 0.0002, 0.9423], ["O", 0.9922, 0.956, 0.9647], ["Ge", 0.968, 0.9962, 0.9308], ["O", 0.7125, 0.0823, 0.8667], ["Ge", 0.7651, 0.5762, 0.6989], ["Ge", 0.6762, 0.043, 0.7978], ["O", 0.159, 0.3235, 0.6367], ["O", 0.6258, 0.1738, 0.9121], ["O", 0.3182, 0.646, 0.7181], ["O", 0.1807, 0.5715, 0.8942], ["O", 0.6733, 0.9828, 0.6773], ["Ge", 0.0094, 0.1551, 0.6467], ["Ge", 0.7319, 0.8194, 0.827], ["Ge", 0.4371, 0.431, 0.7599], ["O", 0.3398, 0.1504, 0.9617], ["O", 0.1647, 0.6127, 0.6742], ["O", 0.5255, 0.5911, 0.9158], ["O", 0.411, 0.9517, 0.7337], ["Er", 0.2277, 0.7027, 0.9314], ["Er", 0.5118, 0.9728, 0.888], ["O", 0.8863, 0.47, 0.8656], ["O", 0.6203, 0.4179, 0.6852], ["Er", 0.7287, 0.367, 0.7539], ["O", 0.081, 0.9791, 0.7854], ["O", 0.5184, 0.5922, 0.7415], ["Ge", 0.4634, 0.3104, 0.7031], ["O", 0.8656, 0.164, 0.6329], ["Er", 0.674, 0.3396, 0.8784], ["O", 0.3841, 0.7101, 0.7762], ["Ge", 0.8777, 0.4533, 0.6541], ["O", 0.9298, 0.1234, 0.9216], ["Er", 0.6295, 0.1502, 0.667], ["O", 0.4984, 0.4714, 0.795], ["O", 0.3593, 0.655, 0.9609], ["Ge", 0.8753, 0.6779, 0.9269], ["Ge", 0.5936, 0.03, 0.734], ["O", 0.8739, 0.8271, 0.914], ["Ge", 0.5132, 0.712, 0.9396], ["O", 0.4595, 0.7911, 0.9139], ["Ge", 0.6555, 0.5106, 0.8133], ["O", 0.6688, 0.8783, 0.7981], ["O", 0.0996, 0.7721, 0.7498], ["Ge", 0.5327, 0.8522, 0.6544], ["O", 0.1827, 0.8478, 0.6339], ["O", 0.9063, 0.5762, 0.6811], ["O", 0.4998, 0.48, 0.9629], ["O", 0.5235, 0.0179, 0.9621], ["Er", 0.4643, 0.5241, 0.8707], ["O", 0.8295, 0.1686, 0.8131], ["O", 0.213, 0.0204, 0.8433], ["O", 0.8573, 0.3124, 0.6767], ["Ge", 0.2044, 0.0907, 0.8096], ["Ge", 0.8586, 0.1221, 0.8476], ["O", 0.6601, 0.8197, 0.6318], ["Er", 0.1255, 0.197, 0.7226], ["O", 0.4881, 0.5149, 0.6359], ["O", 0.1808, 0.8412, 0.9612], ["O", 0.727, 0.5221, 0.9132], ["O", 0.6659, 0.1207, 0.7664], ["O", 0.1079, 0.3763, 0.7032], ["Ge", 0.0845, 0.9171, 0.7511], ["O", 0.2617, 0.3264, 0.7568], ["O", 0.0164, 0.2705, 0.8566], ["Ge", 0.6474, 0.1791, 0.9482], ["O", 0.357, 0.7167, 0.6346], ["Ge", 0.6414, 0.664, 0.6504], ["O", 0.556, 0.0015, 0.6305], ["O", 0.9649, 0.9455, 0.7328], ["O", 0.8148, 0.205, 0.9624], ["O", 0.7153, 0.3402, 0.6357], ["Ge", 0.3152, 0.9875, 0.7088], ["Er", 0.2938, 0.5093, 0.6736], ["Ge", 0.3906, 0.0224, 0.8321], ["O", 0.2931, 0.5144, 0.8379], ["O", 0.1785, 0.8414, 0.6925], ["O", 0.6607, 0.8125, 0.9596], ["O", 0.7738, 0.6395, 0.633], ["Er", 0.8043, 0.9312, 0.7039], ["O", 0.5144, 0.9824, 0.8136], ["Er", 0.4043, 0.7352, 0.8203], ["O", 0.4775, 0.3317, 0.9042], ["Ge", 0.003, 0.5043, 0.8924], ["O", 0.5174, 0.6976, 0.6735], ["O", 0.3711, 0.1101, 0.8015], ["Ge", 0.1827, 0.3335, 0.8418], ["Ge", 0.5619, 0.4531, 0.9317], ["O", 0.2333, 0.0572, 0.7309], ["O", 0.7257, 0.4224, 0.7969], ["O", 0.6452, 0.3278, 0.9608], ["Ge", 0.9281, 0.3015, 0.7103], ["O", 0.3265, 0.3362, 0.6954], ["O", 0.0124, 0.6568, 0.9129], ["Ge", 0.4483, 0.7054, 0.7432], ["O", 0.5741, 0.732, 0.8469], ["O", 0.8842, 0.1437, 0.7267], ["Er", 0.1113, 0.6326, 0.7193], ["O", 0.0475, 0.4863, 0.9591], ["O", 0.662, 0.1863, 0.7153], ["Er", 0.2971, 0.1358, 0.8842], ["O", 0.3449, 0.8614, 0.8502], ["O", 0.6013, 0.4618, 0.8489], ["O", 0.9965, 0.1035, 0.6816], ["O", 0.7713, 0.6957, 0.8141], ["O", 0.9301, 0.4246, 0.734], ["O", 0.846, 0.6443, 0.9623], ["O", 0.5085, 0.3344, 0.7402], ["Ge", 0.983, 0.2993, 0.9425], ["O", 0.1122, 0.2811, 0.9608], ["O", 0.2797, 0.31, 0.8684], ["O", 0.7834, 0.5686, 0.7343]]}, "structure_after_r2scan": {"lattice_angstrom": [[9.567, 5.524, 0.0], [-9.567, 5.524, 0.0], [0.0, 0.0, 47.158]], "sites_fractional": [["Ga", 0.9977, 0.5009, 0.5931], ["Ga", 0.1642, 0.8307, 0.596], ["Ga", 0.9995, 0.9985, 0.5939], ["Ga", 0.1658, 0.3369, 0.5975], ["Ga", 0.3349, 0.6738, 0.5962], ["Ga", 0.3318, 0.1662, 0.5887], ["Ga", 0.4976, 0.5031, 0.5969], ["Ga", 0.6662, 0.8341, 0.5928], ["Ga", 0.5057, 0.0006, 0.5939], ["Ga", 0.6727, 0.3362, 0.5964], ["Ga", 0.8244, 0.6651, 0.5967], ["Ga", 0.8354, 0.1659, 0.5954], ["N", 0.1674, 0.668, 0.5813], ["N", 0.3348, 1.0, 0.5817], ["N", 0.1682, 0.1719, 0.5809], ["N", 0.3306, 0.5021, 0.5831], ["N", 0.4997, 0.8333, 0.58], ["N", 0.5022, 0.3354, 0.5835], ["N", 0.6613, 0.665, 0.5805], ["N", 0.8332, 0.9994, 0.5804], ["N", 0.6708, 0.1713, 0.5814], ["N", 0.8302, 0.5026, 0.5811], ["N", 0.997, 0.8295, 0.5822], ["N", 0.0015, 0.3346, 0.5814], ["Ga", 0.1674, 0.6669, 0.5402], ["Ga", 0.3334, 0.9982, 0.5396], ["Ga", 0.1653, 0.1681, 0.5394], ["Ga", 0.3325, 0.5004, 0.5411], ["Ga", 0.4997, 0.8325, 0.5394], ["Ga", 0.5026, 0.3359, 0.5402], ["Ga", 0.6664, 0.6664, 0.5399], ["Ga", 0.8329, 0.0001, 0.5396], ["Ga", 0.6681, 0.1679, 0.5402], ["Ga", 0.8328, 0.5009, 0.5401], ["Ga", 0.9989, 0.8318, 0.5406], ["Ga", 0.0005, 0.3333, 0.5402], ["N", 0.0, 0.5, 0.5263], ["N", 0.1667, 0.8333, 0.5263], ["N", 0.0, 0.0, 0.5263], ["N", 0.1667, 0.3333, 0.5263], ["N", 0.3333, 0.6667, 0.5263], ["N", 0.3333, 0.1667, 0.5263], ["N", 0.5, 0.5, 0.5263], ["N", 0.6667, 0.8333, 0.5263], ["N", 0.5, 0.0, 0.5263], ["N", 0.6667, 0.3333, 0.5263], ["N", 0.8333, 0.6667, 0.5263], ["N", 0.8333, 0.1667, 0.5263], ["Ga", 0.0, 0.5, 0.4848], ["Ga", 0.1667, 0.8333, 0.4848], ["Ga", 0.0, 0.0, 0.4848], ["Ga", 0.1667, 0.3333, 0.4848], ["Ga", 0.3333, 0.6667, 0.4848], ["Ga", 0.3333, 0.1667, 0.4848], ["Ga", 0.5, 0.5, 0.4848], ["Ga", 0.6667, 0.8333, 0.4848], ["Ga", 0.5, 0.0, 0.4848], ["Ga", 0.6667, 0.3333, 0.4848], ["Ga", 0.8333, 0.6667, 0.4848], ["Ga", 0.8333, 0.1667, 0.4848], ["N", 0.1667, 0.6667, 0.4712], ["N", 0.3333, 1.0, 0.4712], ["N", 0.1667, 0.1667, 0.4712], ["N", 0.3333, 0.5, 0.4712], ["N", 0.5, 0.8333, 0.4712], ["N", 0.5, 0.3333, 0.4712], ["N", 0.6667, 0.6667, 0.4712], ["N", 0.8333, 1.0, 0.4712], ["N", 0.6667, 0.1667, 0.4712], ["N", 0.8333, 0.5, 0.4712], ["N", 0.0, 0.8333, 0.4712], ["N", 1.0, 0.3333, 0.4712], ["Ga", 0.1667, 0.6667, 0.4298], ["Ga", 0.3333, 1.0, 0.4298], ["Ga", 0.1667, 0.1667, 0.4298], ["Ga", 0.3333, 0.5, 0.4298], ["Ga", 0.5, 0.8333, 0.4298], ["Ga", 0.5, 0.3333, 0.4298], ["Ga", 0.6667, 0.6667, 0.4298], ["Ga", 0.8333, 1.0, 0.4298], ["Ga", 0.6667, 0.1667, 0.4298], ["Ga", 0.8333, 0.5, 0.4298], ["Ga", 0.0, 0.8333, 0.4298], ["Ga", 1.0, 0.3333, 0.4298], ["N", 0.0, 0.5, 0.4162], ["N", 0.1667, 0.8333, 0.4162], ["N", 0.0, 0.0, 0.4162], ["N", 0.1667, 0.3333, 0.4162], ["N", 0.3333, 0.6667, 0.4162], ["N", 0.3333, 0.1667, 0.4162], ["N", 0.5, 0.5, 0.4162], ["N", 0.6667, 0.8333, 0.4162], ["N", 0.5, 0.0, 0.4162], ["N", 0.6667, 0.3333, 0.4162], ["N", 0.8333, 0.6667, 0.4162], ["N", 0.8333, 0.1667, 0.4162], ["Ga", 0.0, 0.5, 0.3747], ["Ga", 0.1667, 0.8333, 0.3747], ["Ga", 0.0, 0.0, 0.3747], ["Ga", 0.1667, 0.3333, 0.3747], ["Ga", 0.3333, 0.6667, 0.3747], ["Ga", 0.3333, 0.1667, 0.3747], ["Ga", 0.5, 0.5, 0.3747], ["Ga", 0.6667, 0.8333, 0.3747], ["Ga", 0.5, 0.0, 0.3747], ["Ga", 0.6667, 0.3333, 0.3747], ["Ga", 0.8333, 0.6667, 0.3747], ["Ga", 0.8333, 0.1667, 0.3747], ["N", 0.1667, 0.6667, 0.3611], ["N", 0.3333, 1.0, 0.3611], ["N", 0.1667, 0.1667, 0.3611], ["N", 0.3333, 0.5, 0.3611], ["N", 0.5, 0.8333, 0.3611], ["N", 0.5, 0.3333, 0.3611], ["N", 0.6667, 0.6667, 0.3611], ["N", 0.8333, 1.0, 0.3611], ["N", 0.6667, 0.1667, 0.3611], ["N", 0.8333, 0.5, 0.3611], ["N", 0.0, 0.8333, 0.3611], ["N", 1.0, 0.3333, 0.3611], ["H", 0.3333, 1.0, 0.3395], ["H", 0.1667, 0.1667, 0.3395], ["H", 0.3333, 0.5, 0.3395], ["H", 0.5, 0.8333, 0.3395], ["H", 0.6667, 0.6667, 0.3395], ["H", 0.6667, 0.1667, 0.3395], ["H", 0.8333, 0.5, 0.3395], ["H", 0.0, 0.8333, 0.3395], ["H", 1.0, 0.3333, 0.3395], ["Ga", 0.0039, 0.4976, 0.9971], ["Ga", 0.167, 0.8341, 0.0008], ["Ga", 1.0, 0.9999, 0.0016], ["Ga", 0.1612, 0.3285, 0.9982], ["Ga", 0.3365, 0.6629, 0.0006], ["Ga", 0.3341, 0.1654, 0.0006], ["Ga", 0.5012, 0.4958, 0.0011], ["Ga", 0.6655, 0.8304, 0.9984], ["Ga", 0.5014, 0.0006, 0.0007], ["Ga", 0.6671, 0.337, 0.0009], ["Ga", 0.8377, 0.668, 0.0], ["Ga", 0.8303, 0.1689, 0.002], ["N", 0.169, 0.6663, 0.0123], ["N", 0.3341, 0.9983, 0.014], ["N", 0.1675, 0.1669, 0.0136], ["N", 0.3312, 0.4938, 0.013], ["N", 0.5012, 0.8324, 0.0133], ["N", 0.4992, 0.3309, 0.0146], ["N", 0.6685, 0.6662, 0.0131], ["N", 0.8298, 0.9993, 0.0127], ["N", 0.6651, 0.1684, 0.0148], ["N", 0.8386, 0.5, 0.013], ["N", 0.0019, 0.8327, 0.0146], ["N", 0.9994, 0.3327, 0.014], ["Ga", 0.1664, 0.6662, 0.0543], ["Ga", 0.3335, 0.9998, 0.0552], ["Ga", 0.1672, 0.1676, 0.0548], ["Ga", 0.3324, 0.4983, 0.0547], ["Ga", 0.5005, 0.8334, 0.0548], ["Ga", 0.4999, 0.3328, 0.0555], ["Ga", 0.6673, 0.667, 0.0547], ["Ga", 0.8323, 0.9996, 0.0547], ["Ga", 0.6662, 0.1671, 0.0555], ["Ga", 0.8349, 0.5, 0.0544], ["Ga", 0.0002, 0.8328, 0.0554], ["Ga", 0.0006, 0.3341, 0.0549], ["N", 0.0, 0.5, 0.0686], ["N", 0.1667, 0.8333, 0.0686], ["N", 0.0, 0.0, 0.0686], ["N", 0.1667, 0.3333, 0.0686], ["N", 0.3333, 0.6667, 0.0686], ["N", 0.3333, 0.1667, 0.0686], ["N", 0.5, 0.5, 0.0686], ["N", 0.6667, 0.8333, 0.0686], ["N", 0.5, 0.0, 0.0686], ["N", 0.6667, 0.3333, 0.0686], ["N", 0.8333, 0.6667, 0.0686], ["N", 0.8333, 0.1667, 0.0686], ["Ga", 0.0, 0.5, 0.1101], ["Ga", 0.1667, 0.8333, 0.1101], ["Ga", 0.0, 0.0, 0.1101], ["Ga", 0.1667, 0.3333, 0.1101], ["Ga", 0.3333, 0.6667, 0.1101], ["Ga", 0.3333, 0.1667, 0.1101], ["Ga", 0.5, 0.5, 0.1101], ["Ga", 0.6667, 0.8333, 0.1101], ["Ga", 0.5, 0.0, 0.1101], ["Ga", 0.6667, 0.3333, 0.1101], ["Ga", 0.8333, 0.6667, 0.1101], ["Ga", 0.8333, 0.1667, 0.1101], ["N", 0.1667, 0.6667, 0.1237], ["N", 0.3333, 1.0, 0.1237], ["N", 0.1667, 0.1667, 0.1237], ["N", 0.3333, 0.5, 0.1237], ["N", 0.5, 0.8333, 0.1237], ["N", 0.5, 0.3333, 0.1237], ["N", 0.6667, 0.6667, 0.1237], ["N", 0.8333, 1.0, 0.1237], ["N", 0.6667, 0.1667, 0.1237], ["N", 0.8333, 0.5, 0.1237], ["N", 0.0, 0.8333, 0.1237], ["N", 1.0, 0.3333, 0.1237], ["Ga", 0.1667, 0.6667, 0.1652], ["Ga", 0.3333, 1.0, 0.1652], ["Ga", 0.1667, 0.1667, 0.1652], ["Ga", 0.3333, 0.5, 0.1652], ["Ga", 0.5, 0.8333, 0.1652], ["Ga", 0.5, 0.3333, 0.1652], ["Ga", 0.6667, 0.6667, 0.1652], ["Ga", 0.8333, 1.0, 0.1652], ["Ga", 0.6667, 0.1667, 0.1652], ["Ga", 0.8333, 0.5, 0.1652], ["Ga", 0.0, 0.8333, 0.1652], ["Ga", 1.0, 0.3333, 0.1652], ["N", 0.0, 0.5, 0.1788], ["N", 0.1667, 0.8333, 0.1788], ["N", 0.0, 0.0, 0.1788], ["N", 0.1667, 0.3333, 0.1788], ["N", 0.3333, 0.6667, 0.1788], ["N", 0.3333, 0.1667, 0.1788], ["N", 0.5, 0.5, 0.1788], ["N", 0.6667, 0.8333, 0.1788], ["N", 0.5, 0.0, 0.1788], ["N", 0.6667, 0.3333, 0.1788], ["N", 0.8333, 0.6667, 0.1788], ["N", 0.8333, 0.1667, 0.1788], ["Ga", 0.0, 0.5, 0.2203], ["Ga", 0.1667, 0.8333, 0.2203], ["Ga", 0.0, 0.0, 0.2203], ["Ga", 0.1667, 0.3333, 0.2203], ["Ga", 0.3333, 0.6667, 0.2203], ["Ga", 0.3333, 0.1667, 0.2203], ["Ga", 0.5, 0.5, 0.2203], ["Ga", 0.6667, 0.8333, 0.2203], ["Ga", 0.5, 0.0, 0.2203], ["Ga", 0.6667, 0.3333, 0.2203], ["Ga", 0.8333, 0.6667, 0.2203], ["Ga", 0.8333, 0.1667, 0.2203], ["N", 0.1667, 0.6667, 0.2339], ["N", 0.3333, 1.0, 0.2339], ["N", 0.1667, 0.1667, 0.2339], ["N", 0.3333, 0.5, 0.2339], ["N", 0.5, 0.8333, 0.2339], ["N", 0.5, 0.3333, 0.2339], ["N", 0.6667, 0.6667, 0.2339], ["N", 0.8333, 1.0, 0.2339], ["N", 0.6667, 0.1667, 0.2339], ["N", 0.8333, 0.5, 0.2339], ["N", 0.0, 0.8333, 0.2339], ["N", 1.0, 0.3333, 0.2339], ["H", 0.3333, 1.0, 0.2555], ["H", 0.1667, 0.1667, 0.2555], ["H", 0.3333, 0.5, 0.2555], ["H", 0.5, 0.8333, 0.2555], ["H", 0.6667, 0.6667, 0.2555], ["H", 0.6667, 0.1667, 0.2555], ["H", 0.8333, 0.5, 0.2555], ["H", 0.0, 0.8333, 0.2555], ["H", 1.0, 0.3333, 0.2555], ["O", 0.0251, 0.0244, 0.6313], ["Ge", 0.2364, 0.7862, 0.6608], ["O", 0.3277, 0.9846, 0.9117], ["O", 0.9149, 0.3481, 0.9134], ["O", 0.8567, 0.9611, 0.8424], ["O", 0.4763, 0.1457, 0.8612], ["O", 0.1377, 0.0432, 0.9186], ["O", 0.991, 0.5171, 0.6312], ["O", 0.5876, 0.8774, 0.7346], ["O", 0.4076, 0.8958, 0.675], ["O", 0.408, 0.1453, 0.6896], ["O", 0.7407, 0.7196, 0.685], ["O", 0.1553, 0.2226, 0.8133], ["Ge", 0.2462, 0.0038, 0.9418], ["O", 0.991, 0.9577, 0.9646], ["Ge", 0.9647, 0.9961, 0.9307], ["O", 0.6991, 0.0662, 0.8686], ["Ge", 0.7513, 0.579, 0.6999], ["Ge", 0.6644, 0.0441, 0.7983], ["O", 0.1543, 0.3246, 0.6378], ["O", 0.623, 0.1806, 0.9118], ["O", 0.2976, 0.6459, 0.7202], ["O", 0.1705, 0.5679, 0.8946], ["O", 0.6659, 0.9824, 0.6771], ["Ge", 0.0042, 0.1541, 0.6476], ["Ge", 0.7167, 0.8176, 0.8254], ["Ge", 0.4181, 0.43, 0.7604], ["O", 0.335, 0.152, 0.9619], ["O", 0.1565, 0.6173, 0.6746], ["O", 0.5123, 0.5976, 0.9144], ["O", 0.3904, 0.9574, 0.7359], ["Er", 0.2087, 0.6842, 0.9333], ["Er", 0.5005, 0.9771, 0.8889], ["O", 0.8711, 0.4629, 0.8666], ["O", 0.6033, 0.4252, 0.6855], ["Er", 0.7114, 0.3675, 0.7535], ["O", 0.0657, 0.9645, 0.7879], ["O", 0.501, 0.5939, 0.743], ["Ge", 0.4467, 0.3139, 0.7032], ["O", 0.862, 0.1638, 0.6334], ["Er", 0.6598, 0.3441, 0.8789], ["O", 0.3743, 0.7158, 0.7784], ["Ge", 0.8556, 0.4495, 0.6545], ["O", 0.9282, 0.1246, 0.9215], ["Er", 0.6111, 0.1417, 0.668], ["O", 0.4792, 0.4622, 0.7956], ["O", 0.3545, 0.655, 0.9612], ["Ge", 0.8699, 0.6784, 0.927], ["Ge", 0.5721, 0.0302, 0.7356], ["O", 0.8684, 0.8277, 0.9142], ["Ge", 0.5057, 0.7216, 0.939], ["O", 0.4421, 0.7957, 0.9147], ["Ge", 0.6404, 0.5081, 0.8128], ["O", 0.6675, 0.886, 0.7962], ["O", 0.0757, 0.7705, 0.7478], ["Ge", 0.5247, 0.8495, 0.6547], ["O", 0.1812, 0.8523, 0.6339], ["O", 0.89, 0.5716, 0.6824], ["O", 0.4968, 0.4823, 0.9624], ["O", 0.5257, 0.0205, 0.9619], ["Er", 0.4512, 0.5234, 0.8692], ["O", 0.8126, 0.1704, 0.8152], ["O", 0.2027, 0.0221, 0.8451], ["O", 0.8342, 0.3081, 0.6771], ["Ge", 0.1891, 0.0843, 0.811], ["Ge", 0.8443, 0.1155, 0.8486], ["O", 0.6522, 0.8162, 0.6323], ["Er", 0.1076, 0.2, 0.7231], ["O", 0.4825, 0.513, 0.6358], ["O", 0.1839, 0.8433, 0.9603], ["O", 0.7173, 0.5267, 0.9132], ["O", 0.6512, 0.1238, 0.7673], ["O", 0.0908, 0.377, 0.7026], ["Ge", 0.0613, 0.9153, 0.7522], ["O", 0.2424, 0.3287, 0.7568], ["O", 0.004, 0.2631, 0.8576], ["Ge", 0.6483, 0.1825, 0.9478], ["O", 0.3504, 0.7152, 0.635], ["Ge", 0.6326, 0.6612, 0.651], ["O", 0.5489, 0.0003, 0.6309], ["O", 0.9438, 0.9527, 0.7358], ["O", 0.8152, 0.2048, 0.9625], ["O", 0.6946, 0.3319, 0.6363], ["Ge", 0.2958, 0.9924, 0.7106], ["Er", 0.2792, 0.5104, 0.6742], ["Ge", 0.3823, 0.0233, 0.8332], ["O", 0.2785, 0.5113, 0.8382], ["O", 0.1705, 0.8458, 0.6925], ["O", 0.6553, 0.8146, 0.9589], ["O", 0.7671, 0.6364, 0.6339], ["Er", 0.7915, 0.9362, 0.7051], ["O", 0.5027, 0.9789, 0.8146], ["Er", 0.3817, 0.7316, 0.8222], ["O", 0.4686, 0.3386, 0.9032], ["Ge", 0.9925, 0.5007, 0.8924], ["O", 0.5045, 0.6919, 0.6739], ["O", 0.356, 0.1053, 0.8025], ["Ge", 0.1693, 0.3296, 0.8421], ["Ge", 0.5498, 0.4647, 0.9298], ["O", 0.2089, 0.0579, 0.7318], ["O", 0.7123, 0.4222, 0.796], ["O", 0.6485, 0.3283, 0.9618], ["Ge", 0.9117, 0.3039, 0.7102], ["O", 0.3084, 0.3383, 0.6961], ["O", 0.0045, 0.6546, 0.9128], ["Ge", 0.4303, 0.7067, 0.7448], ["O", 0.5557, 0.7271, 0.8447], ["O", 0.8712, 0.147, 0.7265], ["Er", 0.094, 0.633, 0.7185], ["O", 0.0494, 0.4903, 0.9592], ["O", 0.6426, 0.1827, 0.7156], ["Er", 0.2911, 0.1397, 0.8844], ["O", 0.3359, 0.8639, 0.8518], ["O", 0.5899, 0.4631, 0.8489], ["O", 0.986, 0.0992, 0.6825], ["O", 0.7548, 0.6925, 0.813], ["O", 0.913, 0.4267, 0.7339], ["O", 0.8504, 0.647, 0.9624], ["O", 0.4912, 0.335, 0.7404], ["Ge", 0.9804, 0.2956, 0.9421], ["O", 0.1128, 0.2842, 0.9606], ["O", 0.272, 0.3114, 0.8681], ["O", 0.764, 0.5675, 0.7354]]}, "definitions": "The barrier for holes is the channel's valence edge less the insulator's, and that for electrons is the insulator's conduction edge less the channel's. By our own rule, the glass's valence edge passes over one filled level for every 20 anions, which in oxides usually puts it 0.2 to 0.7 eV under the highest, and with nitrogen can put it further. Its conduction edge passes over up to as many empty levels that are spread over fewer than ten atoms.", "run_times": ["r²SCAN and HSE06 on the channel's crystal in our DFT code (4 atoms): 11 s on 16 vCPUs (Intel Xeon).", "melt, quench and vibrations of the glass with PET-MAD, 6 runs (114 atoms): 1,905 to 2,795 s each on 4 vCPUs (AMD EPYC).", "r²SCAN relaxation of the glass in our DFT code, 6 runs (114 atoms): 158 to 923 s each on 16 vCPUs (AMD EPYC, Intel Xeon).", "levels of the glass in our DFT code, once with HSE06 and twice with dielectric-dependent PBE0, 6 runs (114 atoms): 340 to 651 s each on 16 vCPUs (AMD EPYC, Intel Xeon).", "melt and quench of the insulator on the channel with PET-MAD, 10 runs (291 atoms): 856 to 1,694 s each on 16 vCPUs (AMD EPYC, Intel Xeon).", "r²SCAN relaxation of the stack in our DFT code, 10 runs (381 atoms): 420 to 1,597 s each on 16 vCPUs (AMD EPYC, Intel Xeon)."]}